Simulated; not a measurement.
{"formula": "CrV3O9", "space_group": "C2/c", "property": "orbital make-up of the electronic states", "method": {"name": "r²SCAN+U (U = 1 eV on Cr and 1 eV on V), with Löwdin's projections of the states", "program": "our DFT code", "known_error": "In our tests on eleven compounds of Cr to Ni, VASP's U, which acts on other orbitals than our DFT code's, gave the d states 1 to 9 points more of the valence edge, in one made the lowest empty state another band's, and moved the d states' centre up by up to 0.4 eV and the anion's p down by up to 0.6 in the five where those were compared, while another choice of orbitals often changes a share by 10 to 60% of itself."}, "notes": ["Our DFT code projects the states on free atoms' orbitals, made orthogonal by Löwdin's method, and our own script averages over energy, so counts and shares are approximate.", "A shell's centre is the mean energy of the middle 80% of its filled states, over all its element's atoms, and its marks are the means around their 10% and 90% points. Its count includes its share of the bonds, so a formally empty shell has one too.", "What a shell has below the lowest energy that is counted, as in the 2s bands of N, O and F, is left out, so its count can be short.", "Energies are from the valence-band top, and states are counted down to −12 eV. A shell may have gaps between its marks, so its centre is a mean and needn't be a level. Weight in a distant band can pull a mark far out, and the centre too.", "The U lowers the filled states of the shell that it acts on and raises the empty ones, so these figures depend on its size.", "The shares of the highest filled and the lowest empty state are means over any states that are degenerate with them. Those within 0.3 eV can differ, since a flatter band nearby can outweigh that state.", "The rest of the states lies in shells that aren't named, such as most elements' outer s, or in no orbital, as between the atoms. Most metals' empty p shells aren't projected on, so their neighbours' counts and shares take in part of that weight.", "The remaining notes are on the crystal's structure and ground state.", "In our tests on oxides, the gap in r²SCAN with a U missed measured ones by 0.5 eV on average, and was about as often too wide as too narrow.", "r²SCAN+U can choose the wrong magnetic order, or give one to a crystal that really has none."], "values": {"filled_shells": {"Cr 3d": {"electrons_per_atom": 4.0, "centre_eV": -2.19, "lower_mark_eV": -4.7, "upper_mark_eV": -0.1}, "V 3d": {"electrons_per_atom": 2.9, "centre_eV": -4.06, "lower_mark_eV": -5.2, "upper_mark_eV": -2.2}, "O 2p": {"electrons_per_atom": 4.8, "centre_eV": -3.08, "lower_mark_eV": -5.0, "upper_mark_eV": -1.2}}, "shares_within_0.3_eV_of_the_valence_band_top_percent": {"Cr 3d": 53, "O 2p": 37, "V 3d": 7, "the rest": 3}, "shares_within_0.3_eV_of_the_conduction_band_bottom_percent": {"V 3d": 73, "O 2p": 15, "Cr 3d": 7, "the rest": 4}, "shares_of_the_highest_filled_state_percent": {"Cr 3d": 49, "O 2p": 45, "V 3d": 4, "the rest": 3}, "shares_of_the_lowest_empty_state_percent": {"V 3d": 72, "O 2p": 12, "Cr 3d": 12, "the rest": 4}}, "structure": {"cell": {"a": 13.934, "b": 6.939, "c": 9.947, "beta": 125.88}, "sites": [["Cr", "4c", 0.25, 0.25, 0], ["V", "4e", 0, 0.4809, 0.25], ["V", "8f", 0.1233, 0.1024, 0.1819], ["O", "4a", 0, 0, 0], ["O", "8f", 0.0745, 0.3309, 0.1967], ["O", "8f", 0.1003, 0.3832, 0.9093], ["O", "8f", 0.1645, 0.0346, 0.8443], ["O", "8f", 0.2339, 0.1266, 0.1638]], "relaxed_in": "r²SCAN+U (U = 1 eV on Cr and 1 eV on V)", "starting_structure": "a calculated one from the Alexandria database"}, "ground_state": {"method": "r²SCAN+U", "program": "our DFT code", "energy_above_hull_meV_per_atom": 16, "magnetic_order": "antiferromagnetic"}, "run_times": {"this_property": ["Our DFT code, r²SCAN+U single point with density of states (26 atoms, 5×5×5 k-mesh, 10×10×10 k-mesh for the density of states, spin-polarised): 5.4 min on 16 vCPUs (AMD EPYC)."]}}